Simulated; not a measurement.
{"formula": "DyRu2Si2", "space_group": "I4/mmm", "property": "orbital make-up of the electronic states", "method": {"name": "r²SCAN, with Löwdin's projections of the states", "program": "our DFT code", "known_error": "In our tests on 61 crystals, our DFT code and VASP agreed within 0.05 eV on a centre and 1 point on a share nine times in ten, but another choice of orbitals often changes a share by 10 to 60% of itself, and typically moves a centre by 0.1 eV, or by 0.3 for an early metal's d and 0.7 for a metal's p."}, "notes": ["Our DFT code projects the states on free atoms' orbitals, made orthogonal by Löwdin's method, and our own script averages over energy, so counts and shares are approximate.", "A shell's centre is the mean energy of the middle 80% of its filled states, over all its element's atoms, and its marks are the means around their 10% and 90% points. Its count includes its share of the bonds, so a formally empty shell has one too.", "Energies are from the Fermi level, and states are counted down to −12 eV, or −17 for Dy 5d and Si 3p. A shell may have gaps between its marks, so its centre is a mean and needn't be a level. Weight in a distant band can pull a mark far out, and the centre too.", "Densities of states are of both spins, and are converged to about 5%, except beside narrow peaks and in dips. Those at the Fermi level are averaged over about 0.1 eV, so beside a steep edge they take in its tail.", "The rest of the states lies in shells that aren't named, such as most elements' outer s, or in no orbital, as between the atoms. Most metals' empty p shells aren't projected on, so their neighbours' counts and shares take in part of that weight.", "The d shell of Dy is wide enough to take in part of the neighbours' states, so its weight in the filled states and at the Fermi level can be too high.", "The remaining notes are on the crystal's structure and ground state.", "Dy is calculated as trivalent, with its 4f electrons held in the core, so their moment and levels are left out. Its PAW file is pslibrary's, regenerated with an added f projector that was set by agreement with VASP."], "values": {"filled_shells": {"Dy 5d": {"electrons_per_atom": 2.0, "centre_eV": -2.81, "lower_mark_eV": -7.5, "upper_mark_eV": -0.3}, "Ru 4d": {"electrons_per_atom": 7.5, "centre_eV": -2.49, "lower_mark_eV": -5.0, "upper_mark_eV": -0.8}, "Si 3p": {"electrons_per_atom": 2.7, "centre_eV": -3.57, "lower_mark_eV": -6.0, "upper_mark_eV": -1.2}}, "states_at_the_fermi_level_per_eV_per_atom": 0.42, "mean_states_per_eV_per_atom_in_ranges_from_the_fermi_level": {"−1.5 to 0 eV": 0.79, "−0.3 to 0 eV": 0.54, "0 to 0.3 eV": 0.38, "0 to 1.5 eV": 0.33}, "shares_at_the_fermi_level_percent": {"Ru 4d": 46, "Dy 5d": 25, "Si 3p": 17, "the rest": 12}, "states_at_the_fermi_level_per_eV_per_atom_of_its_element": {"Dy 5d": 0.53, "Ru 4d": 0.48, "Si 3p": 0.17}}, "structure": {"cell": {"a": 4.162, "c": 9.508}, "sites": [["Dy", "2a", 0, 0, 0], ["Ru", "4d", 0, 0.5, 0.25], ["Si", "4e", 0, 0, 0.3675]], "relaxed_in": "r²SCAN", "starting_structure": "a measured one from the Crystallography Open Database"}, "ground_state": {"method": "r²SCAN", "program": "our DFT code", "energy_above_hull_meV_per_atom": 0, "magnetic_order_without_4f_moments": "none"}, "notes_on_the_results": {"notes": ["Within 1.5 eV of the Fermi level the density of states, per eV and atom and averaged over about 0.1 eV, is highest (1.18) at the lower end of that range. Within 1.5 eV of the Fermi level it is lowest (0.27) at +0.85 eV."]}, "run_times": {"this_property": ["Our DFT code, r²SCAN single point with density of states (5 atoms, 9×9×9 k-mesh, 17×17×17 k-mesh for the density of states): 19 s on 4 vCPUs (AMD EPYC)."]}}